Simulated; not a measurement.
{"formula": "Mg2MnTi2S6", "space_group": "C2/m", "property": "Bader charges", "method": {"name": "r²SCAN, with Bader's analysis of the density", "program": "our DFT code", "known_error": "In our tests on over 100 crystals, our DFT code's and VASP's mean charges of an element differed by 0.01 e in the median, and by about 0.3 e at most, in perchlorates, where our DFT code's match a calculation with all the electrons."}, "notes": ["A Bader charge is not an oxidation state: in a salt it's usually smaller, and in an alloy it also counts how the atoms share the space.", "Our own script averages the atoms' charges, and gives any maximum of the density on a bond between two like atoms of a non-metal or metalloid to those atoms.", "Electrons between the atoms, as in an electride, count as an atom's unless the density has a maximum there.", "The remaining notes are on the crystal's structure and ground state.", "Without a U, r²SCAN can turn an insulating sulfide or selenide with moments into a metal, as r²SCAN did GaV₄S₈ in our tests, though most such metals had no gap in HSE06 either.", "r²SCAN can give a metal moments that are too large, or that the real one lacks, and can choose the wrong order."], "caution": "The crystal's structure or ground state is in some doubt; see the notes after the results.", "structure": {"cell": {"a": 6.144, "b": 10.766, "c": 6.338, "beta": 108.13}, "sites": [["Mg", "4g", 0, 0.1684, 0], ["Mn", "2c", 0, 0, 0.5], ["Ti", "4h", 0, 0.3446, 0.5], ["S", "4i", 0.2551, 0, 0.2542], ["S", "8j", 0.2429, 0.1749, 0.7361]], "relaxed_in": "r²SCAN", "starting_structure": "a calculated one from the Alexandria database"}, "values": {"mean_charges_e": {"Mg": 1.71, "Mn": 1.27, "Ti": 1.74, "S": -1.36}, "mean_basin_volumes_Å3": {"Mg": 5.6, "Mn": 11.0, "Ti": 9.7, "S": 26.3}}, "ground_state": {"method": "r²SCAN", "program": "our DFT code", "energy_above_hull_meV_per_atom": 78, "magnetic_order": "antiferromagnetic", "kind_of_order_is_decided_in_this_method": false}, "notes_on_the_results": {"notes": ["The remaining notes are on the crystal's structure and ground state.", "The magnetic order is undecided, since the lowest states are too close to rank with confidence."]}, "run_times": {"this_property": ["Our DFT code, r²SCAN single point with Bader charges (22 atoms, 256 k-points, spin-polarised): 79 s on 16 vCPUs (AMD EPYC)."]}}